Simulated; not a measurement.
{"formula": "TmNiGa", "space_group": "Pnma", "property": "electron–phonon coupling and superconductivity", "method": {"name": "Harmonic phonons and their coupling to the electrons by linear response in r²SCAN, without spin–orbit coupling, and then the isotropic Eliashberg equations, with an assumed μ* of 0.13, the conventional value (arXiv:cond-mat/9604124), which we take at the phonons' root mean square energy", "program": "our DFT code", "known_error": "In our tests on 39 superconductors it gave 0.3 to 5.5 times the measured transition temperature, and typically 1.3 times, on 20 its λ was typically 1.5 times the value inferred from experiment, and a few metals that hardly superconduct, or don't, got transitions of up to 12 K, but no crystal in those tests has 4f moments."}, "notes": ["The mesh of phonons stands for a supercell 11 Å wide. The electrons' smearing of 0.4 eV, with which the phonons were calculated, can hide a weak charge-density wave. For the sums over the Fermi surface, the phonons and their coupling were interpolated onto a much denser mesh.", "With an eighth of the points on the mesh for the Fermi surface, λ comes out within 1%, and the transition within 0.1 K. The full mesh's density of states is within 3% of the converged one. The phonons' own mesh wasn't refined. At q = (0, 0, 0.5), q = (0, 0.5, 0.5), q = (0.5, 0, 0.5) and q = (0.5, 0.5, 0.5) in the reciprocal axes of the cell that is given, where a distortion would double the primitive cell, the phonons are merely interpolated, so an instability there could be missed.", "The 4f moments of Tm, which would break the pairs and could remove any transition, are left out.", "In our test, V and two compounds of Ni got three to five times their measured transitions, and other crystals that are rich in V, Cr or Ni may too.", "Our own script gets the gap at 0 K, which is Δ and not 2Δ, from the isotropic transition by Mitrović's fit, the coherence length from that gap, and the penetration depth from λ and the plasma energy, as means over directions for a crystal without defects.", "The remaining notes are on the crystal's structure and ground state.", "Tm is calculated as trivalent, with its 4f electrons held in the core, so their moment and levels are left out. Its PAW file is pslibrary's, regenerated with an added f projector that was set by agreement with VASP."], "caution": "Some of these results are doubtful; see the notes after them.", "values": {"electron_phonon_coupling_lambda": 0.48, "lambda_by_the_element_that_moves": {"Tm": 0.23, "Ni": 0.12, "Ga": 0.12}, "three_lowest_branches_share_of_lambda_percent": 33, "most_strongly_coupled_share_of_the_zone_that_gives_half_of_lambda_percent": 44, "superconducting_temperature_without_4f_moments_K": 0.59, "superconducting_temperature_at_other_mu_star_without_4f_moments_K": {"0.10": 1.1, "0.16": 0.28}, "superconducting_temperature_anisotropic_without_4f_moments_K": 0.64, "superconducting_temperature_by_mcmillans_formula_without_4f_moments_K": 0.7, "superconducting_temperature_by_allen_and_dynes_formula_without_4f_moments_K": 0.71, "superconducting_gap_without_4f_moments_meV": 0.089, "london_penetration_depth_without_4f_moments_nm": 65, "coherence_length_without_4f_moments_nm": 660, "sommerfeld_coefficient_with_phonon_enhancement_mJ_per_K2_per_mol_of_formula_units": 5.5, "states_of_both_spins_at_fermi_level_per_eV_per_atom": 0.53, "plasma_energy_eV": 3.7, "root_mean_square_fermi_speed_1e6_m_per_s": 0.41, "coupling_weighted_logarithmic_mean_phonon_energy_meV": 10, "coupling_weighted_root_mean_square_phonon_energy_meV": 14, "lambda_times_mean_square_phonon_energy_meV2": 89, "phonon_energy_below_which_half_of_lambda_lies_meV": 10, "highest_phonon_energy_meV": 28}, "structure": {"cell": {"a": 6.721, "b": 4.226, "c": 7.197}, "sites": [["Tm", "4c", 0.0169, 0.25, 0.1968], ["Ni", "4c", 0.2901, 0.25, 0.9059], ["Ga", "4c", 0.178, 0.25, 0.5783]], "relaxed_in": "r²SCAN", "starting_structure": "a calculated one from the Materials Project"}, "ground_state": {"method": "r²SCAN", "program": "our DFT code", "energy_above_hull_meV_per_atom": 0, "magnetic_order_without_4f_moments": "none"}, "notes_on_the_results": {"notes": ["The anisotropic transition temperature is from equations that let the gap vary over the Fermi surface, and follow the density of states away from the Fermi level. At a quarter of that temperature, the middle 90% of the states at the Fermi level have gaps of 0.070 to 0.124 meV, a spread of 59% of their mean. With a transition under 1 K, that spread is unsure, and isn't among the values.", "The remaining notes are on the crystal's structure and ground state.", "Learned potentials relaxed some other structures of this formula and put them higher, and DFT didn't calculate them, so one may still be lower."]}, "run_times": {"this_property": ["Our DFT code, r²SCAN single point (12 atoms, 48 k-points): 14 s on 4 vCPUs (Intel Xeon).", "Our DFT code, r²SCAN single point (12 atoms, 450 k-points): 14 s on 16 vCPUs (Intel Xeon).", "Our DFT code, r²SCAN relaxation (12 atoms, 180 k-points, 3 steps): 8 s on 16 vCPUs (AMD EPYC).", "Our DFT code, r²SCAN DFPT electron–phonon coupling with its ground state, Boltzmann resistivity and Eliashberg equations (12 atoms, 216 k-points, 8-point q-mesh, 4,096-point fine k- and q-mesh): 86 min on 60 vCPUs (Intel Xeon).", "Together these used 86 vCPU-hours."]}}